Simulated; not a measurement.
{"formula": "Li2CdSn", "space_group": "Fm-3m", "property": "plasma frequency and Fermi velocity", "method": {"name": "r²SCAN", "program": "The DFT code and BoltzTraP2 26.3.1", "known_error": "In our tests on 28 metals, its plasma frequencies missed the measured ones by 13% in the median and were mostly too high, most of all in the magnets Fe and FeSn, at 1.7 and 2.6 times the measured."}, "notes": ["BoltzTraP2 interpolated the bands from 256 irreducible k-points. The sums over the Fermi surface are at 300 K, without spin–orbit coupling. The plasma frequency is Drude's, unscreened. All electrons are taken to have one mean free path λ, which isn't calculated. Correlations that make electrons heavier are left out.", "The remaining notes are on the crystal's structure and ground state.", "A real form can lie above another if it is made at high pressure or temperature. DFT can also misrank two forms, as r²SCAN puts rutile above anatase, and hcp Co above bcc."], "structure": {"cell": {"a": 6.677}, "sites": [["Li", "8c", 0.25, 0.25, 0.25], ["Cd", "4a", 0, 0, 0], ["Sn", "4b", 0.5, 0.5, 0.5]], "relaxed_in": "r²SCAN", "starting_structure": "a calculated one from the Materials Project"}, "values": {"plasma_frequency_eV": 6.61, "rms_fermi_velocity_1e5_m_per_s": 10.4, "resistivity_times_mean_free_path_1e-16_ohm_m2": 12.1}, "ground_state": {"method": "r²SCAN", "program": "dft", "energy_above_hull_meV_per_atom": 39, "magnetic_order": "none"}, "notes_on_the_results": {"notes": ["On their own k-mesh, these sums have 0.29 states per eV and atom at the Fermi level.", "The remaining notes are on the crystal's structure and ground state.", "The crystal lies 39 meV per atom above another structure of this formula, one built by analogy with a form of Li₂ZnSn, in space group F-43m."]}, "run_times": {"this_property": ["r²SCAN single point with band energies, 5 runs (4 atoms, 9×9×9 k-mesh): from 7 s (bands at 45 k-points) to 10 s (bands at 320 k-points) on 4 vCPUs (AMD EPYC), summing to 41 s.", "BoltzTraP2, band interpolation and Boltzmann transport, 3 runs (4 atoms, 4 bands): from 8 s (256 irreducible k-points) to 10 s (45 irreducible k-points) on 4 vCPUs (Intel Xeon), summing to 27 s.", "Together these used 4.5 vCPU-minutes."]}}